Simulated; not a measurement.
{"formula": "Ni9Al2Sn", "space_group": "P4/mmm", "property": "Mössbauer parameters", "of": {"nucleus": "119Sn"}, "method": {"name": "r²SCAN", "program": "dft", "known_error": "In our tests its isomer shifts missed 27 measured ones by 0.12 mm/s on average, and its splittings were typically a quarter off, and too large for tin(II)."}, "notes": ["The parameters are for atoms at rest. Velocities are for the γ ray of 23.87 keV. The splitting has the sign of eQVzz, for the excited level's tabulated quadrupole moment Q of −132 mb (Stone, IAEA, INDC(NDS)-0833, 2021).", "The hyperfine field rests on the calculated magnetic order, leaves out its orbital and dipolar parts, and isn't given as a value. At Sb in Pd₂MnSb it was 15% too large (Phys. Rev. C 13, OSTI 7362589).", "The isomer shift is against CaSnO₃ or SnO₂, from the density at the nucleus by a straight line that is fitted to the measured shifts of 27 sites. How well it ranks similar crystals hasn't been tested.", "Spin–orbit coupling is left out, which can move the gradients at and beside Sn. In our tests it moved some heavy elements' by next to nothing, and Bi's in Bi₂Se₃ by over half.", "The gradients are those of the magnetic state, whose order, uneven filling of the orbitals or slight distortion can give a site a gradient or an asymmetry that the structure's symmetry forbids."], "caution": "The crystal's structure or ground state is in some doubt; see the notes after the results.", "values": {"sites": {"Sn": {"isomer_shift_mm_per_s": 1.43, "quadrupole_splitting_mm_per_s": -0.23, "Vzz_1e21_V_per_m2": 2.76, "asymmetry": 0, "Vzz_axis": "along c", "contact_hyperfine_field_T": null}}}, "structure": {"cell": {"a": 3.595, "c": 10.68}, "sites": [["Ni", "1a", 0, 0, 0], ["Ni", "2e", 0, 0.5, 0.5], ["Ni", "2g", 0, 0, 0.3385], ["Ni", "4i", 0, 0.5, 0.1787], ["Al", "2h", 0.5, 0.5, 0.3392], ["Sn", "1c", 0.5, 0.5, 0]], "relaxed_in": "r²SCAN", "starting_structure": "a calculated one from the Alexandria database"}, "ground_state": {"method": "r²SCAN", "program": "dft", "energy_above_hull_meV_per_atom": 11, "magnetic_order": "ferromagnetic", "kind_of_order_is_decided_in_this_method": false}, "notes_on_the_results": {"notes": ["At Sn the calculation gives a contact hyperfine field of −2.1 T, counted as positive along the crystal's net spin moment.", "By Löwdin's projections, Sn's valence shell holds 1.46 s and 3.01 p electrons, of which the p orbital along the axis of Vzz holds 1.00 electrons, and the two across it 1.01 each on average. These counts move charge from anions to cations, so they compare only between sites with like neighbours, and to about 0.03 electron. In our tests an imbalance of under 0.2 electron followed the gradient poorly. In a few test crystals an s electron was worth about +3.6 mm/s of shift, and a p electron −0.4.", "The remaining notes are on the crystal's structure and ground state.", "The magnetic order is undecided, since the lowest states are too close to rank with confidence. DFT often gives a metal weak moments that the real one lacks, so this one's may not be real."]}, "run_times": {"this_property": ["r²SCAN single point with electric field gradients, 2 runs (12 atoms, spin-polarised): 31 s (600 k-points) and 53 s (1,296 k-points) on 16 vCPUs (AMD EPYC).", "r²SCAN single point (12 atoms, 784 k-points, spin-polarised): 50 s on 16 vCPUs (AMD EPYC).", "Together these used 36 vCPU-minutes."]}}